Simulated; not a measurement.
{"subject": "Si with N on 1.56% of the Si sites (7.7×10²⁰ cm⁻³)", "series": ["Dopants on 1.56% of the Si sites of Si (7.7×10²⁰ cm⁻³)", "N in Si"], "host": {"name": "Si", "space_group": "Fd-3m", "conventional_vectors_ang": {"a": [5.444, 0.0, 0.0], "b": [0.0, 5.444, 0.0], "c": [0.0, 0.0, 5.444]}, "about": "Its lattice was relaxed beforehand in our DFT code, with r²SCAN.", "conduction_edge_at": "0.83 of the way from Γ to X", "valence_edge_at": "Γ"}, "cell": {"about": "One neutral dopant in a periodic cell with the undoped lattice, so the dopants form an ordered array, all of them substitutional, with no pairs, clusters or compensating defects. It doesn't show whether so much can be dissolved, or how much of it would be active in a real sample. In particular, one neutral dopant can't form a negative DX centre by taking another's electron.", "formula": "Si63N", "nearest_dopants_apart_ang": 10.9, "vectors_ang": [[10.889, 0.0, 0.0], [0.0, 10.889, 0.0], [0.0, 0.0, 10.889]]}, "structure": {"method": "r²SCAN in VASP 6.6.1 (our patched build), on a k-mesh of 3×3×3, through Γ, with our own optimiser. PBEsol first relaxed 6 starts with no symmetry in a cell of 64 atoms: the dopant on its site, with its neighbours moved out or in, with a bond broken in either of two ways, and shaken. r²SCAN then relaxed the lowest few there, each with the symmetry that it nearly had, and the best once more with no symmetry and a bond stretched. A form with less symmetry is taken only if it's lower by about 0.03 eV. In r²SCAN, a dopant whose valence differs from the replaced atom's began with a moment, and unless one is given lost it, or was lower without it. A hybrid's own relaxation, which wasn't run, might trap a carrier that this leaves free.", "site": "Si site, beside 4 Si", "point_group": "3m", "keeps_the_site's_symmetry": false, "dopant's_move_ang": 0.57, "bonds_ang": ["Si 1.853", "Si 1.853", "Si 1.853", "Si 3.132"], "moment_bohr_magnetons": 1.0, "the_replaced_atom's_bonds_ang": ["Si 2.357", "Si 2.357", "Si 2.357", "Si 2.357"], "atoms_near_the_dopant_ang": ["N 0.000 0.000 0.000", "Si -0.894 -0.894 -1.354", "Si -0.894 1.354 0.894", "Si 1.354 -0.894 0.894", "Si 1.808 1.808 -1.809", "Si 0.288 -2.385 2.385", "Si -2.386 0.288 2.385", "Si -2.386 -2.385 -0.288", "Si 0.332 2.929 2.297", "Si 0.332 -2.297 -2.929", "Si 2.929 0.332 2.297", "Si 2.929 -2.297 -0.332", "Si -2.298 0.332 -2.929", "Si -2.298 2.929 -0.332", "Si -1.056 -1.056 3.787", "Si -1.056 -3.788 1.056", "Si -3.788 -1.056 1.056"], "other_forms": [{"energy_over_it_eV": 0.18, "site": "Si site, beside 4 Si", "point_group": "-43m", "keeps_the_site's_symmetry": true, "dopant's_move_ang": 0.0, "bonds_ang": ["Si 2.043", "Si 2.043", "Si 2.043", "Si 2.043"]}], "notes": ["Another site or form lies close, and the other methods might prefer it."]}, "lattice_strain": {"method": "r²SCAN in VASP 6.6.1 (our patched build): the doped cell's stress, less the undoped cell's and corrected for the plane waves' cutoff and the forces left on its atoms, over the host's stiffness. This is the strain that would free the cell, to first order, averaged over the dopant's orientations. It includes the free carriers' own effect. The bands below are at the undoped lattice, and the gap's further change is the undoped host's under this strain, in r²SCAN.", "known_error": "Against measured lattices, for 17 dopants in Si, Ge, diamond, GaAs, GaSb and two oxides, the median error in the strain over the dopants' density was 0.25 Å³, or 9%, with every sign right, which passed our check. In those oxides, Nb's in SrTiO₃ was 1% too large, and Sn's in In₂O₃ 37% too small. It has no layered host.", "mean_linear_strain_percent": -0.457, "linear_strain_over_the_dopants'_density_ang3": -5.9, "gap's_further_change_eV": -0.023}, "bands": {"method": "Each method is a self-consistent run in VASP 6.6.1 (our patched build) on the structure above, with a Gaussian smearing of 0.08 eV and no spin–orbit coupling. Our own script unfolds its orbitals by projecting them on the host's Bloch states. A doped cell's band edge is where most of the weight of the host's edge state has gone, so the dopant's own states may lie in the gap beyond it. Where the dopant splits degenerate states, an edge or valley is the mean of those that fold onto one k-point of the cell. Changes are from the same cell with no dopant, and an edge's own shift is against the mean potential at the cores of the host's atoms beyond the dopant's neighbours. A share on an atom is that of the weight within all the atoms' spheres. Carriers count as free where over half of their orbital (or 35%, if that gives a whole number of them) lies on the host's few states nearest the edge, or nearly all on its nearest dozen, and the edge itself holds some. Two filled orbitals that share one such state evenly count as one. The plane waves reach 430 eV, with the PAW files N_GW and Si_GW. Levels are from the doped cell's valence edge, and their ranges are over the k-points that were run. The dopant's own are the states with over a quarter of their weight on it, within the energies that were looked at.", "known_error": "Which of a dopant's carriers are bound, and its own levels, weren't checked against measurements, and one dopant in a cell can't be a mixture of charge states. Mo on 6.25% of In₂O₃'s In sites has no free electrons here in HSE06, though measured Mo-doped films have 2 to 5×10²⁰ cm⁻³. In our tests on F in ZnO and Al in Si, a cutoff of 620 eV with finer grids moved the meta-GGAs' change of gap, Fermi level and mass by at most 1%. For Al in 54 atoms of Si, a finer k-mesh moved HSE06's by 3%, 1% and under 1%. The array's shape matters. For 147 dopants in two shapes of cell, scaled to one concentration, r²SCAN's change of gap differed by a median of 0.012 eV (28% of it), and for one in ten by over 0.04 eV, or more than its own size.", "HSE06, a screened hybrid": {"k_mesh": "2×2×2, shifted off Γ", "spin": "It was started with a moment, and the array's moments are all parallel. An edge's level is the two spins' mean.", "outcome": "It gives no free carriers.", "moment_bohr_magnetons": {"cell": 1.0, "in_the_dopant's_sphere": 0.05, "in_its_neighbours'": 0.23}, "undoped_gap_eV": 1.142, "gap_change_eV": -0.02, "conduction_edge": {"shift_eV": -0.045, "weight_kept_percent": 53, "on_the_dopant_percent": 4.0, "split_in_the_minority_spin_between": [{"shift_eV": -0.118, "weight_percent": 53}, {"shift_eV": 0.139, "weight_percent": 21}, {"shift_eV": 0.338, "weight_percent": 22}], "minority_spin_over_majority_eV": -0.147}, "valence_edge": {"shift_eV": -0.025, "weight_kept_percent": 89, "on_the_dopant_percent": 1.7, "split_in_the_majority_spin_between": [{"shift_eV": -0.068, "weight_percent": 61}, {"shift_eV": 0.102, "weight_percent": 28}], "minority_spin_over_majority_eV": -0.02}, "gap_between_the_cell's_filled_and_empty_bands_at_the_k_points_run_eV": 0.679, "impurity_bands_in_the_gap": [{"spin": "majority", "mean_eV": 0.07, "range_eV": [0.04, 0.14], "filled_percent": 100, "on_the_dopant_percent": 9, "on_its_neighbours_percent": 35, "can_hold_electrons": 1}], "energies_looked_at_eV": [-1.1, 3.2], "notes": ["The cell's own gap is narrower than that between these edges, since other states lie between them."]}, "r²SCAN, a meta-GGA": {"k_mesh": "6×6×6, shifted off Γ", "spin": "It was started with a moment, and the array's moments are all parallel. An edge's level is the two spins' mean.", "outcome": "It gives no free carriers.", "moment_bohr_magnetons": {"cell": 1.0, "in_the_dopant's_sphere": 0.06, "in_its_neighbours'": 0.23}, "undoped_gap_eV": 0.779, "gap_change_eV": -0.02, "conduction_edge": {"shift_eV": -0.052, "weight_kept_percent": 51, "on_the_dopant_percent": 4.4, "split_in_the_minority_spin_between": [{"shift_eV": -0.127, "weight_percent": 51}, {"shift_eV": 0.129, "weight_percent": 21}, {"shift_eV": 0.316, "weight_percent": 23}], "minority_spin_over_majority_eV": -0.15}, "valence_edge": {"shift_eV": -0.032, "weight_kept_percent": 89, "on_the_dopant_percent": 2.0, "split_in_the_minority_spin_between": [{"shift_eV": -0.059, "weight_percent": 61}, {"shift_eV": 0.006, "weight_percent": 28}], "minority_spin_over_majority_eV": -0.013}, "gap_between_the_cell's_filled_and_empty_bands_at_the_k_points_run_eV": 0.344, "notes": ["The cell's own gap is narrower than that between these edges, since other states lie between them."]}, "TASK, a meta-GGA made for band gaps": {"k_mesh": "6×6×6, shifted off Γ", "spin": "It was started with a moment, and the array's moments are all parallel. An edge's level is the two spins' mean.", "outcome": "It gives no free carriers.", "moment_bohr_magnetons": {"cell": 1.0, "in_the_dopant's_sphere": 0.05, "in_its_neighbours'": 0.28}, "undoped_gap_eV": 1.024, "conduction_edge": {"note": "It isn't well defined, since the dopant spreads its weight over levels that lie well apart.", "split_in_the_minority_spin_between": [{"shift_eV": -0.142, "weight_percent": 48}, {"shift_eV": 0.121, "weight_percent": 23}, {"shift_eV": 0.331, "weight_percent": 24}]}, "valence_edge": {"shift_eV": -0.035, "weight_kept_percent": 89, "on_the_dopant_percent": 1.9, "split_in_the_majority_spin_between": [{"shift_eV": -0.081, "weight_percent": 61}, {"shift_eV": 0.093, "weight_percent": 28}], "minority_spin_over_majority_eV": -0.019}, "gap_between_the_cell's_filled_and_empty_bands_at_the_k_points_run_eV": 0.558}, "LAK, a meta-GGA made for gaps and bonding": {"k_mesh": "6×6×6, shifted off Γ", "spin": "It was started with a moment, and the array's moments are all parallel. An edge's level is the two spins' mean.", "outcome": "It gives no free carriers.", "moment_bohr_magnetons": {"cell": 1.0, "in_the_dopant's_sphere": 0.06, "in_its_neighbours'": 0.25}, "undoped_gap_eV": 1.137, "gap_change_eV": -0.04, "conduction_edge": {"shift_eV": -0.061, "weight_kept_percent": 51, "on_the_dopant_percent": 4.7, "split_in_the_minority_spin_between": [{"shift_eV": -0.123, "weight_percent": 51}, {"shift_eV": 0.121, "weight_percent": 21}, {"shift_eV": 0.301, "weight_percent": 24}], "minority_spin_over_majority_eV": -0.124}, "valence_edge": {"shift_eV": -0.021, "weight_kept_percent": 89, "on_the_dopant_percent": 1.8, "split_in_the_majority_spin_between": [{"shift_eV": -0.067, "weight_percent": 61}, {"shift_eV": 0.108, "weight_percent": 28}], "minority_spin_over_majority_eV": -0.017}, "gap_between_the_cell's_filled_and_empty_bands_at_the_k_points_run_eV": 0.646, "impurity_bands_in_the_gap": [{"spin": "majority", "mean_eV": 0.09, "range_eV": [-0.03, 0.16], "filled_percent": 100, "on_the_dopant_percent": 12, "on_its_neighbours_percent": 37, "can_hold_electrons": 1}], "energies_looked_at_eV": [-1.0, 2.6], "notes": ["The cell's own gap is narrower than that between these edges, since other states lie between them."]}, "agreement": "The methods agree on the number of free carriers. At the undoped lattice the gap narrows in HSE06, r²SCAN and LAK."}, "run_times": ["PBEsol relaxation of a doped cell in VASP, 6 runs (64 atoms): 239 to 654 s each on 8 vCPUs (AMD EPYC, Intel Xeon).", "r²SCAN relaxation of a doped cell in VASP (64 atoms): 1,013 s on 16 vCPUs (Intel Xeon).", "r²SCAN relaxation of a doped cell in VASP, 2 runs (64 atoms): 1,055 to 1,968 s each on 32 vCPUs (AMD EPYC).", "r²SCAN stress of the doped cell in VASP (64 atoms): 4,923 s on 32 vCPUs (AMD EPYC).", "r²SCAN stress of the undoped cell in VASP (64 atoms): 900 s on 16 vCPUs (AMD EPYC).", "r²SCAN bands of the doped cell in VASP (64 atoms): 1,702 s on 32 vCPUs (AMD EPYC).", "r²SCAN bands of the undoped cell in VASP (64 atoms): 510 s on 32 vCPUs (AMD EPYC).", "TASK bands of the doped cell in VASP (64 atoms): 2,117 s on 32 vCPUs (Intel Xeon).", "TASK bands of the undoped cell in VASP (64 atoms): 406 s on 32 vCPUs (AMD EPYC).", "LAK bands of the doped cell in VASP (64 atoms): 1,882 s on 32 vCPUs (Intel Xeon).", "LAK bands of the undoped cell in VASP (64 atoms): 337 s on 32 vCPUs (Intel Xeon).", "HSE06 bands of the doped cell in VASP (64 atoms): 4,502 s on 32 vCPUs (AMD EPYC).", "HSE06 bands of the undoped cell in VASP (64 atoms): 2,776 s on 32 vCPUs (AMD EPYC)."]}